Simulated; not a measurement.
{"formula": "NbRhSn", "space_group": "F-43m", "property": "effective masses", "method": {"name": "r²SCAN without spin–orbit coupling or phonons, as the bare bands' conductivity masses, averaged over each edge's carriers at 300 K", "program": "The DFT code and BoltzTraP2 26.3.1", "known_error": "We have no test on the edges of a gap that may lie between d levels, whose masses depend strongly on the functional."}, "notes": ["The distance to the next band is the least at one k-point, among the states within 0.1 eV of the edge.", "Spin–orbit coupling on its heavy atoms can change the masses markedly.", "The remaining notes are on the crystal's structure and ground state.", "In an intermetallic compound, boride, carbide or silicide of a transition metal, the gap in r²SCAN can be too wide as well as too narrow."], "caution": "The crystal's structure or ground state is in some doubt; see the notes after the results.", "values": {"electron_mass_mₑ": 0.26, "electron_density_of_states_mass_mₑ": 0.64, "effective_density_of_conduction_states_at_300_K_per_cm3": 1.3e+19, "conduction_bottom_at": "X", "distance_to_the_next_conduction_band_eV": 0.43, "hole_mass_mₑ": 0.49, "hole_density_of_states_mass_mₑ": 2.0, "effective_density_of_valence_states_at_300_K_per_cm3": 7.1e+19, "valence_top_at": "W", "distance_to_the_next_valence_band_eV": 1.28}, "structure": {"cell": {"a": 6.165}, "sites": [["Nb", "4a", 0, 0, 0], ["Rh", "4c", 0.25, 0.25, 0.25], ["Sn", "4b", 0.5, 0.5, 0.5]], "relaxed_in": "r²SCAN", "starting_structure": "a calculated one from the Open Quantum Materials Database"}, "ground_state": {"method": "r²SCAN", "program": "dft", "energy_above_hull_meV_per_atom": 0, "magnetic_order": "none"}, "notes_on_the_results": {"notes": ["The remaining notes are on the crystal's structure and ground state.", "Learned potentials relaxed some other structures of this formula and put them higher, and DFT didn't calculate them, so one may still be lower."]}, "run_times": {"this_property": ["r²SCAN single point with band energies, 6 runs (3 atoms, 6×6×6 k-mesh): from 5 s (bands at 249 k-points) to 8 s (bands at 320 k-points) on 4 vCPUs (AMD EPYC), summing to 42 s.", "BoltzTraP2, band interpolation and Boltzmann transport (3 atoms, 4 bands, 688 irreducible k-points): 50 s on 4 vCPUs (AMD EPYC).", "Together these used 6.1 vCPU-minutes."]}}